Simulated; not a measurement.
{"series": "decomposition of an adsorbed fragment, as the crystal changes (reaction: GeH₃* → GeH₂* + H*; face: (001)-2×1; cover of the other sites: none; site: neighbouring atoms of two dimers in one row; other atom's group: H)", "what_changes": "the crystal", "about": "These values are gathered from the members' own records, and the series may have further members that aren't given here. A pair of members is compared in the methods that have both. The methods disagree on it if two put it in opposite orders, each by more than any stated margin, and it's otherwise too close to tell if one is within that margin. Signs are counted likewise. A percentage is null where the mean size is within the margin. Agreement between methods doesn't show that they're right.", "quantities": [{"quantity": "the barrier from the lowest earlier minimum on the surface to the saddle, in eV", "methods_and_checks": ["Plane-wave PAW DFT on slabs in the DFT code, with no zero-point terms. A learned potential proposed the structures, r²SCAN+rVV10 converged them, and any other method is a single point on those. This sort of step missed our check against measurements. Against a barrier that we estimated from the measured lifetime of SiH₃ on Si(001) and an assumed prefactor, with zero-point terms added and the lowest of our mechanisms, r²SCAN+rVV10 was 0.34 eV too low (36% of its size). On the same structures the error was 0.34 eV (37%) in HSE06-D3(BJ), 0.53 eV (56%) in rev-vdW-DF2, 0.40 eV (43%) in RPBE. RPBE has no dispersion term, so can put a state that dispersion binds, as it does a large adsorbed molecule, far too high. The methods' agreement is therefore also counted without it."], "members": [{"member": "Ge, at neighbouring atoms of two dimers in one row (Ge–GeH₃ and Ge–H)", "note": "Its own record lists a doubt.", "r²SCAN+rVV10": 0.46, "HSE06-D3(BJ)": 0.5, "rev-vdW-DF2": 0.47, "RPBE": 0.6}, {"member": "Si, at neighbouring atoms of two dimers in one row (Si–GeH₃ and Si–H)", "note": "Its own record lists a doubt.", "r²SCAN+rVV10": 0.48, "HSE06-D3(BJ)": 0.47, "rev-vdW-DF2": 0.26, "RPBE": 0.4}], "agreement": {"margin": 0.03, "all methods but RPBE": {"on_each_member's_sign": {"agree": 2, "disagree": 0}, "on_each_pair's_order": {"agree": 0, "disagree": 0, "too_close_to_tell": 1}}, "all methods": {"on_each_member's_sign": {"agree": 2, "disagree": 0}, "on_each_pair's_order": {"agree": 0, "disagree": 0, "too_close_to_tell": 1}}, "HSE06-D3(BJ) against r²SCAN+rVV10": {"on_each_member's_sign": {"agree": 2, "disagree": 0}, "on_each_pair's_order": {"agree": 0, "disagree": 0, "too_close_to_tell": 1}, "mean_difference": 0.015, "mean_absolute_difference_as_percent_of_the_mean_size": 5.3, "mean_absolute_difference_in_changes_between_members_as_percent_of_their_mean_size": null}, "rev-vdW-DF2 against r²SCAN+rVV10": {"on_each_member's_sign": {"agree": 2, "disagree": 0}, "on_each_pair's_order": {"agree": 0, "disagree": 0, "too_close_to_tell": 1}, "mean_difference": -0.105, "mean_absolute_difference_as_percent_of_the_mean_size": 24.5, "mean_absolute_difference_in_changes_between_members_as_percent_of_their_mean_size": null}, "RPBE against r²SCAN+rVV10": {"on_each_member's_sign": {"agree": 2, "disagree": 0}, "on_each_pair's_order": {"agree": 0, "disagree": 0, "too_close_to_tell": 1}, "mean_difference": 0.03, "mean_absolute_difference_as_percent_of_the_mean_size": 23.4, "mean_absolute_difference_in_changes_between_members_as_percent_of_their_mean_size": null}}}, {"quantity": "the largest rise on the whole way from the reactants to the products, any desorption included, in eV", "methods_and_checks": ["Plane-wave PAW DFT on slabs in the DFT code, with no zero-point terms. A learned potential proposed the structures, r²SCAN+rVV10 converged them, and any other method is a single point on those. This sort of step missed our check against measurements. Against a barrier that we estimated from the measured lifetime of SiH₃ on Si(001) and an assumed prefactor, with zero-point terms added and the lowest of our mechanisms, r²SCAN+rVV10 was 0.34 eV too low (36% of its size). On the same structures the error was 0.34 eV (37%) in HSE06-D3(BJ), 0.53 eV (56%) in rev-vdW-DF2, 0.40 eV (43%) in RPBE. RPBE has no dispersion term, so can put a state that dispersion binds, as it does a large adsorbed molecule, far too high. The methods' agreement is therefore also counted without it."], "members": [{"member": "Ge, at neighbouring atoms of two dimers in one row (Ge–GeH₃ and Ge–H)", "note": "Its own record lists a doubt.", "r²SCAN+rVV10": 0.46, "HSE06-D3(BJ)": 0.5, "rev-vdW-DF2": 0.47, "RPBE": 0.6}, {"member": "Si, at neighbouring atoms of two dimers in one row (Si–GeH₃ and Si–H)", "note": "Its own record lists a doubt.", "r²SCAN+rVV10": 0.48, "HSE06-D3(BJ)": 0.47, "rev-vdW-DF2": 0.26, "RPBE": 0.4}], "agreement": {"margin": 0.03, "all methods but RPBE": {"on_each_member's_sign": {"agree": 2, "disagree": 0}, "on_each_pair's_order": {"agree": 0, "disagree": 0, "too_close_to_tell": 1}}, "all methods": {"on_each_member's_sign": {"agree": 2, "disagree": 0}, "on_each_pair's_order": {"agree": 0, "disagree": 0, "too_close_to_tell": 1}}, "HSE06-D3(BJ) against r²SCAN+rVV10": {"on_each_member's_sign": {"agree": 2, "disagree": 0}, "on_each_pair's_order": {"agree": 0, "disagree": 0, "too_close_to_tell": 1}, "mean_difference": 0.015, "mean_absolute_difference_as_percent_of_the_mean_size": 5.3, "mean_absolute_difference_in_changes_between_members_as_percent_of_their_mean_size": null}, "rev-vdW-DF2 against r²SCAN+rVV10": {"on_each_member's_sign": {"agree": 2, "disagree": 0}, "on_each_pair's_order": {"agree": 0, "disagree": 0, "too_close_to_tell": 1}, "mean_difference": -0.105, "mean_absolute_difference_as_percent_of_the_mean_size": 24.5, "mean_absolute_difference_in_changes_between_members_as_percent_of_their_mean_size": null}, "RPBE against r²SCAN+rVV10": {"on_each_member's_sign": {"agree": 2, "disagree": 0}, "on_each_pair's_order": {"agree": 0, "disagree": 0, "too_close_to_tell": 1}, "mean_difference": 0.03, "mean_absolute_difference_as_percent_of_the_mean_size": 23.4, "mean_absolute_difference_in_changes_between_members_as_percent_of_their_mean_size": null}}}, {"quantity": "the reaction energy, in eV", "methods_and_checks": ["Plane-wave PAW DFT on slabs in the DFT code, with no zero-point terms. A learned potential proposed the structures, r²SCAN+rVV10 converged them, and any other method is a single point on those. This sort of step missed our check against measurements. Against a barrier that we estimated from the measured lifetime of SiH₃ on Si(001) and an assumed prefactor, with zero-point terms added and the lowest of our mechanisms, r²SCAN+rVV10 was 0.34 eV too low (36% of its size). On the same structures the error was 0.34 eV (37%) in HSE06-D3(BJ), 0.53 eV (56%) in rev-vdW-DF2, 0.40 eV (43%) in RPBE. RPBE has no dispersion term, so can put a state that dispersion binds, as it does a large adsorbed molecule, far too high. The methods' agreement is therefore also counted without it."], "members": [{"member": "Ge, at neighbouring atoms of two dimers in one row (Ge–GeH₃ and Ge–H)", "note": "Its own record lists a doubt.", "r²SCAN+rVV10": -0.38, "HSE06-D3(BJ)": -0.32, "rev-vdW-DF2": -0.22, "RPBE": -0.12}, {"member": "Si, at neighbouring atoms of two dimers in one row (Si–GeH₃ and Si–H)", "note": "Its own record lists a doubt.", "r²SCAN+rVV10": -1.02, "HSE06-D3(BJ)": -0.96, "rev-vdW-DF2": -1.02, "RPBE": -0.95}], "agreement": {"margin": 0.03, "all methods but RPBE": {"on_each_member's_sign": {"agree": 2, "disagree": 0}, "on_each_pair's_order": {"agree": 1, "disagree": 0}}, "all methods": {"on_each_member's_sign": {"agree": 2, "disagree": 0}, "on_each_pair's_order": {"agree": 1, "disagree": 0}}, "HSE06-D3(BJ) against r²SCAN+rVV10": {"on_each_member's_sign": {"agree": 2, "disagree": 0}, "on_each_pair's_order": {"agree": 1, "disagree": 0}, "mean_difference": 0.06, "mean_absolute_difference_as_percent_of_the_mean_size": 8.6, "mean_absolute_difference_in_changes_between_members_as_percent_of_their_mean_size": 0.0}, "rev-vdW-DF2 against r²SCAN+rVV10": {"on_each_member's_sign": {"agree": 2, "disagree": 0}, "on_each_pair's_order": {"agree": 1, "disagree": 0}, "mean_difference": 0.08, "mean_absolute_difference_as_percent_of_the_mean_size": 11.4, "mean_absolute_difference_in_changes_between_members_as_percent_of_their_mean_size": 25.0}, "RPBE against r²SCAN+rVV10": {"on_each_member's_sign": {"agree": 2, "disagree": 0}, "on_each_pair's_order": {"agree": 1, "disagree": 0}, "mean_difference": 0.165, "mean_absolute_difference_as_percent_of_the_mean_size": 23.6, "mean_absolute_difference_in_changes_between_members_as_percent_of_their_mean_size": 29.7}}}]}